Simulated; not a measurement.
{"formula": "BaIn2SnBi2", "space_group": "Pmc2_1", "property": "relaxed structure and formation energy", "method": {"name": "r²SCAN+rVV10", "program": "dft"}, "notes": ["The hull is built from a list of measured and predicted phases of these elements, in the same method. Most of those were relaxed by a learned potential and then loosely by DFT, which in a few left the potential's cell as it was.", "Without spin–orbit coupling, which lowers free atoms of Tl, Pb, Bi and Po, the cohesive energy is too high.", "The states at the Fermi level are averaged over about 0.1 eV.", "A label such as In1 counts that element's sites, in the structure's order.", "The formation energy is relative to bcc Ba, fcc In, grey Sn and rhombohedral Bi.", "Our list of phases has no other structure of this formula, so none was compared."], "values": {"formation_energy_eV_per_atom": -0.294, "energy_above_hull_meV_per_atom": 154, "cohesive_energy_eV_per_atom": 2.97, "band_gap_eV": 0.0, "states_at_fermi_level_per_eV_per_atom": 0.39, "unenhanced_sommerfeld_coefficient_mJ_per_K2_per_mol_of_atoms": 0.91, "density_g_per_cm3": 7.46, "volume_Å3_per_atom": 33.54, "magnetic_order": "none", "formation_energy_with_spin_orbit_eV_per_atom": -0.286, "band_gap_with_spin_orbit_eV": 0.0, "states_at_fermi_level_with_spin_orbit_per_eV_per_atom": 0.39, "dimensions_of_bonding": 3, "is_polar": true, "nearest_neighbours_Å": {"In–Bi": 3.01, "Sn–Bi": 3.1, "In–In": 3.49, "Ba–In": 3.54}, "neighbours": {"Ba": "4 In (1 at 3.54, 2 at 4.10 and 1 at 4.44 Å), 5 Bi (2 at 3.58, 1 at 3.68 and 2 at 3.69 Å), 4 Sn (2 at 3.67 and 2 at 4.01 Å) and 2 Ba at 4.43 Å", "In1": "4 Bi (1 at 3.01, 1 at 3.11 and 2 at 3.22 Å), 2 In at 3.49 Å and 1 Ba at 3.54 Å", "In2": "2 In at 3.49 Å, 5 Bi (2 at 3.51, 1 at 3.55 and 2 at 3.82 Å), 1 Sn at 3.68 Å and 2 Ba at 4.10 Å [2 more In at 3.94 Å]", "Sn": "4 Bi (1 at 3.10, 2 at 3.12 and 1 at 3.25 Å), 4 Ba (2 at 3.67 and 2 at 4.01 Å) and 1 In at 3.68 Å", "Bi1": "4 In (1 at 3.01, 1 at 3.11 and 2 at 3.51 Å), 2 Sn at 3.12 Å and 1 Ba at 3.68 Å", "Bi2": "2 Sn at 3.10 and 3.25 Å, 3 In (2 at 3.22 and 1 at 3.55 Å) and 4 Ba (2 at 3.58 and 2 at 3.69 Å)"}, "lowest_mixture_of_other_formulas": [{"formula": "BaIn2Bi2", "space_group": "P2_1/m", "share_of_atoms": 0.833, "formation_energy_eV_per_atom": -0.538, "structure_is_by_analogy": true}, {"formula": "Sn", "share_of_atoms": 0.167}], "energy_above_that_mixture_meV_per_atom": 154}, "structure": {"cell": {"a": 5.052, "b": 9.857, "c": 8.081}, "sites": [["Ba", "2a", 0, 0.0925, 0], ["In", "2a", 0, 0.3346, 0.3234], ["In", "2b", 0.5, 0.4176, 0.0427], ["Sn", "2b", 0.5, 0.182, 0.6893], ["Bi", "2a", 0, 0.3685, 0.693], ["Bi", "2b", 0.5, 0.1326, 0.3105]], "relaxed_in": "r²SCAN+rVV10", "before_relaxation": {"source": "a calculated one from the Alexandria database", "space_group": "Pmc2_1", "cell": {"a": 5.265, "b": 9.831, "c": 8.134}, "sites": [["Ba", "2a", 0, 0.0839, 0], ["In", "2a", 0, 0.3311, 0.3272], ["In", "2b", 0.5, 0.4292, 0.0347], ["Sn", "2b", 0.5, 0.1865, 0.6837], ["Bi", "2a", 0, 0.3642, 0.703], ["Bi", "2b", 0.5, 0.1328, 0.3024]]}}, "notes_on_the_results": {"notes": ["DFT reaches this structure both by itself and after a learned potential has taken the relaxation's first steps. No distortion of lower symmetry was looked for, except any that an order of spins or orbitals brings, so the crystal may be unstable against one.", "The values with spin–orbit coupling rest on a further run, with no atom moved. All the others leave it out. The coupling's change in the states at the Fermi level is only rough, above all near a band's edge, since its tetrahedra aren't corrected for the bands' curvature.", "No moments survive from a start with parallel spins."], "on_the_method": {"known_error": "On compounds with a large volume per atom in our tests, it missed measured formation enthalpies by 0.06 eV per atom and volumes by 1.7% on average. Its competing phases and elements may have used any of our builds. Put on one zero, their energies agreed within 0.13 meV per atom in nine of ten, but about one magnetic run in fifty ended in another state."}}, "run_times": {"relaxation_and_ground_state": ["The learned potential PET-MAD, first guess at the structure, which DFT may not use (12 atoms): 12 s on 4 vCPUs (Intel Xeon).", "r²SCAN+rVV10 single point, 3 runs (12 atoms): from 40 s (90 k-points, light settings) to 69 s (45 k-points, spin-polarised) on 4 vCPUs (Intel Xeon), summing to 2.8 min.", "r²SCAN+rVV10 single point (12 atoms, 90 k-points, spin-polarised, light settings): 9 s on 16 vCPUs (AMD EPYC).", "r²SCAN+rVV10 relaxation, 5 runs (12 atoms): from 24 s (240 k-points, 5 steps) to 52 s (108 k-points, 8 steps) on 16 vCPUs, summing to 2.9 min.", "r²SCAN+rVV10 single point with band energies (12 atoms, 108 k-points, bands at 135 k-points): 53 s on 16 vCPUs (Intel Xeon).", "r²SCAN+rVV10 single point with density of states (12 atoms, 54 k-points, 432-point k-mesh for the density of states): 13 s on 16 vCPUs (AMD EPYC).", "r²SCAN+rVV10+SOC single point with density of states (12 atoms, 54 k-points, 432-point k-mesh for the density of states): 84 s on 16 vCPUs (Intel Xeon).", "Together these used 1.7 vCPU-hours."]}}